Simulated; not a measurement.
{"formula": "BiTa3O9", "space_group": "P2_1/m", "property": "surface energy and band edges", "of": {"face": "(0 0 1)", "termination": "2 O, with Bi at 0.25 Å beneath it as cut"}, "method": {"name": "r²SCAN on a slab, with HSE06 for the band edges that are marked so", "program": "dft", "known_error": "In our tests on ten faces, ionisation energies were on average 0.4 eV off in HSE06 and 0.8 in r²SCAN, and up to 1.1 and 1.7 too low (MgO), and seven faces' affinities 0.3 and 0.4 eV off on average, and up to 0.9 and 1.2; the surface energy is untested."}, "notes": ["The cut breaks 14.7 Bi–O (2.43 to 2.46 Å) and 9.8 Ta–O (2.19 Å) bonds per nm², for the two new faces together.", "The slab is bare and stoichiometric. A learned potential (PET-OMat) chose its cut and starting positions, from which r²SCAN relaxed it, with its middle held. A reconstruction may have been missed.", "The remaining notes are on the crystal's structure and ground state.", "With spin–orbit coupling a gap in r²SCAN is usually too narrow, so it needn't be nearer the real one than the gap without."], "values": {"surface_energy_J_per_m2": 1.01, "ionisation_energy_eV": 6.93, "electron_affinity_eV": 3.5, "ionisation_energy_hse06_eV": 7.48, "electron_affinity_hse06_eV": 3.19, "gap_at_face_eV": 3.42, "tensile_surface_stress_averaged_over_directions_N_per_m": -0.6, "outer_atoms_move_out_from_slab_middle_A": {"O": 0.13}}, "structure": {"cell": {"a": 5.393, "b": 7.545, "c": 8.25, "beta": 92.55}, "sites": [["Bi", "2e", 0.0409, 0.25, 0.438], ["Ta", "2a", 0, 0, 0], ["Ta", "4f", 0.4729, 0.0062, 0.6995], ["O", "2e", 0.087, 0.25, 0.9838], ["O", "2e", 0.3518, 0.25, 0.6601], ["O", "2e", 0.435, 0.25, 0.3122], ["O", "4f", 0.1573, 0.5563, 0.789], ["O", "4f", 0.2664, 0.537, 0.4681], ["O", "4f", 0.3176, 0.55, 0.1228]], "relaxed_in": "r²SCAN", "starting_structure": "a calculated one from the Alexandria database", "slab": {"atoms": 78, "thickness_A": 24.7, "surface_cell": {"a": 5.39, "b": 7.55, "gamma": 90.0}}}, "ground_state": {"method": "r²SCAN", "program": "dft", "energy_above_hull_meV_per_atom": 11, "magnetic_order": "none"}, "notes_on_the_results": {"notes": ["The values leave out spin–orbit coupling, which takes the crystal's gap from 3.42 to 3.22 eV, and can move both band edges.", "The remaining notes are on the crystal's structure and ground state.", "Without spin–orbit coupling, a wide gap in r²SCAN of an oxide of Bi is typically within about 10% of the measured edge of absorption."]}, "run_times": {"this_property": ["The learned potential PET-OMat, first guess at the structure, which DFT may not use (26 atoms): 19 s on 4 vCPUs (Intel Xeon).", "The learned potential PET-OMat, screening and relaxations of candidate slabs, 4 runs: from 2.8 min (at most 128 atoms, 1 face) to 17 min (at most 128 atoms, 13 faces) on 16 vCPUs (AMD EPYC), summing to 33 min.", "r²SCAN relaxation in a fixed cell (104 atoms, 6 k-points, cell with vacuum, 9 steps): 6 s on one H100 GPU.", "r²SCAN relaxation in a fixed cell, 7 runs (cell with vacuum): from 21 s (52 atoms, 9 k-points, 8 steps) to 3.4 min (156 atoms, 6 k-points, 10 steps) on 16 vCPUs, summing to 11 min.", "r²SCAN single point (104 atoms, 6 k-points, cell with vacuum): 4 s on one H100 GPU.", "r²SCAN single point, 4 runs: from 13 s (26 atoms, 36 k-points) to 50 s (26 atoms, 54 k-points) on 4 vCPUs, summing to 2.0 min.", "r²SCAN single point, 10 runs (cell with vacuum): from 12 s (104 atoms, 2 k-points) to 73 s (156 atoms, 6 k-points) on 16 vCPUs (AMD EPYC), summing to 5.1 min.", "r²SCAN single point with band energies, 4 runs (cell with vacuum): from 55 s (78 atoms, 12 k-points, bands at 22 k-points) to 2.6 min (156 atoms, 6 k-points, bands at 14 k-points) on 16 vCPUs (AMD EPYC), summing to 7.7 min.", "r²SCAN single point with band energies, 2 runs (26 atoms, bands at 1 k-point): 13 s (16 k-points) and 13 s (24 k-points) on 4 vCPUs (AMD EPYC).", "HSE06 single point with band energies (26 atoms, 16 k-points, bands at 3 k-points): 22 s on 16 vCPUs (AMD EPYC).", "HSE06 single point, 4 runs (cell with vacuum): from 77 s (52 atoms, 6 k-points) to 3.1 min (78 atoms, 4 k-points) on 16 vCPUs (AMD EPYC), summing to 8.3 min.", "Together these used 18 vCPU-hours and 9 s of an H100.", "These runs were for 4 cuts of its faces together."]}}